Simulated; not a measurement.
{"formula": "Zr6VTe2", "space_group": "P-62m", "property": "relaxed structure and formation energy", "method": {"name": "r²SCAN", "program": "dft", "known_error": "On magnetic metals in our tests, it missed measured formation enthalpies by 0.08 eV per atom and volumes by 2% on average. Its competing phases and elements may have used any of our builds. Put on one zero, their energies agreed within 0.13 meV per atom in nine of ten, but about one magnetic run in fifty ended in another state."}, "notes": ["A learned potential took the relaxation's first steps, and DFT finished it. No distortion of lower symmetry was looked for, except any that an order of spins or orbitals brings, so the crystal may be unstable against one.", "The values with spin–orbit coupling rest on a further run, with no atom moved and the spins started along c. All the others leave it out.", "The hull is built from a list of measured and predicted phases of these elements, in the same method. Most of those were relaxed by a learned potential and then loosely by DFT, which in a few left the potential's cell as it was.", "In our tests the cohesive energies of 22 transition metals missed by 0.4 eV per atom on average, and a compound carries its elements' errors in proportion.", "The states at the Fermi level are averaged over about 0.1 eV.", "A label such as Zr1 counts that element's sites, in the structure's order.", "The formation energy is relative to ω-Zr (lower in r²SCAN than its usual form), bcc V and trigonal Te.", "Our list of phases has no other structure of this formula, so none was compared."], "caution": "Some of these results are doubtful; see the notes after them.", "structure": {"cell": {"a": 7.776, "c": 3.755}, "sites": [["Zr", "3f", 0.4081, 0, 0], ["Zr", "3g", 0.7554, 0, 0.5], ["V", "1a", 0, 0, 0], ["Te", "2d", "1/3", "2/3", 0.5]], "relaxed_in": "r²SCAN", "before_relaxation": {"source": "a guess, made by putting other elements into another crystal's structure, and relaxing or resizing it with learned potentials", "space_group": "P-62m", "cell": {"a": 7.826, "c": 3.705}, "sites": [["Zr", "3f", 0.4047, 0, 0], ["Zr", "3g", 0.7541, 0, 0.5], ["V", "1a", 0, 0, 0], ["Te", "2d", "1/3", "2/3", 0.5]]}}, "values": {"formation_energy_eV_per_atom": -0.498, "energy_above_hull_meV_per_atom": 15, "cohesive_energy_eV_per_atom": 5.31, "band_gap_eV": 0.0, "states_at_fermi_level_per_eV_per_atom": 0.45, "unenhanced_sommerfeld_coefficient_mJ_per_K2_per_mol_of_atoms": 1.06, "density_g_per_cm3": 7.21, "volume_Å3_per_atom": 21.84, "magnetic_order": "antiferromagnetic", "kind_of_order_is_decided_in_this_method": true, "net_moment_μB_per_formula_unit": 0.0, "formation_energy_with_spin_orbit_eV_per_atom": -0.494, "band_gap_with_spin_orbit_eV": 0.0, "states_at_fermi_level_with_spin_orbit_per_eV_per_atom": 0.45, "dimensions_of_bonding": 3, "is_polar": false, "nearest_neighbours_Å": {"Zr–V": 2.67, "Zr–Te": 3.0}, "neighbours": {"Zr1": "4 Te at 3.01 Å, 1 V at 3.17 Å and 8 Zr (2 at 3.29, 4 at 3.34 and 2 at 3.75 Å)", "Zr2": "2 V at 2.67 Å (89° apart), 2 Te at 3.00 Å and 10 Zr (4 at 3.29, 4 at 3.34 and 2 at 3.75 Å)", "V": "9 Zr (6 at 2.67 and 3 at 3.17 Å)", "Te": "9 Zr (3 at 3.00 and 6 at 3.01 Å)"}, "shortest_distances_of_other_pairs_Å": {"V–V": 3.75}, "lowest_mixture_of_other_formulas": [{"formula": "Zr3Te", "space_group": "I-4", "share_of_atoms": 0.889, "formation_energy_eV_per_atom": -0.577, "structure_is_from": "the Materials Project"}, {"formula": "V", "share_of_atoms": 0.111}], "energy_above_that_mixture_meV_per_atom": 15}, "notes_on_the_results": {"notes": ["Through its 4 Te, Zr1 shares edges with 8 Zr, and corners with 16 Zr (Zr–Te–Zr 68 to 141°). Through its 2 Te, Zr2 shares edges with 2 Zr, and corners with 12 Zr (Zr–Te–Zr 68 to 141°). That count leaves out V.", "The relaxed crystal is itself among the listed phases, one built by analogy with a form of Zr₆MnTe₂.", "Only some starts reach its moments, and DFT often gives such a metal moments that the real one lacks, so this one's may not be real."]}, "run_times": {"relaxation_and_ground_state": ["The learned potential PET-OMat, first guess at the structure, which DFT may not use (9 atoms): 9 s on 4 vCPUs (AMD EPYC).", "r²SCAN single point, 13 runs (9 atoms): from 11 s (275 k-points, light settings) to 57 s (637 k-points, spin-polarised) on 4 vCPUs, summing to 5.3 min.", "r²SCAN single point, 6 runs (spin-polarised): from 20 s (18 atoms, 150 k-points, light settings) to 2.2 min (36 atoms, 144 k-points, light settings) on 16 vCPUs (AMD EPYC), summing to 5.8 min.", "r²SCAN relaxation (9 atoms, 250 k-points, 6 steps): 33 s on 4 vCPUs (AMD EPYC).", "r²SCAN relaxation, 8 runs (spin-polarised): from 15 s (9 atoms, 250 k-points, 2 steps) to 41 s (18 atoms, 120 k-points, 3 steps) on 16 vCPUs (AMD EPYC), summing to 3.9 min.", "r²SCAN single point with band energies (18 atoms, 7×7×7 k-mesh, bands at 80 k-points, spin-polarised): 86 s on 16 vCPUs (AMD EPYC).", "r²SCAN single point with density of states (18 atoms, 4×4×4 k-mesh, 8×8×8 k-mesh for the density of states, spin-polarised): 34 s on 16 vCPUs (AMD EPYC).", "r²SCAN+SOC single point with density of states (18 atoms, 4×4×4 k-mesh, 8×8×8 k-mesh for the density of states): 82 s on 16 vCPUs (AMD EPYC).", "Together these used 3.9 vCPU-hours."]}}